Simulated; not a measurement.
{"material": "amorphous ZrO₂ on GaN", "family": "amorphous insulators on GaN and silicon carbide", "design": {"channel": "GaN", "host": "Zr", "guest": null, "share": 0.3, "nitrogen": 0}, "what": "one cell of amorphous ZrO₂", "formula": "Zr33O66", "method": "Quenched from the melt with the learned potential PET-MAD, which also gave the vibrations, and relaxed with its cell in r²SCAN (our DFT code). The gap with vibrations is from one snapshot, so its difference from the gap at rest is noisy. A gap is at Γ. It passes over one filled level for every 20 anions, and up to as many empty ones that are spread over fewer than ten atoms. The optical permittivity is from r²SCAN in VASP.", "check_against_measurements": {"summary": "Barriers for holes were compared with 18 photoemission values from three groups, mostly of simple oxides on GaN. A change of insulator within one group's values was 0.63 eV off, against 1.03 eV for predicting no change, but among the metal oxides alone it was hardly better than predicting no change. Barriers for electrons failed the same check (1.6 eV off, no better than no change), and oxynitrides, the interface's own dipole and the other properties are unchecked.", "properties": {"barrier for holes": {"bar": "missed, with an error in a change of 0.63 eV, where 0.5 was allowed and predicting no change gives 1.03", "least_change_taken_as_resolved": "0.65 eV"}}, "failed": {"barrier for electrons": "an error in a change of 1.63 eV, against a bar of 0.50 and 1.60 for predicting no change"}}, "known_limit": "Against 12 measured cases on GaN and SiC, ten of this method's conduction edges were within about 0.8 eV, as often high as low. MgO's was about 3 eV too low, and that of an oxide of Al and Ti 1.5 eV too high. So a change in the barrier for electrons between insulators was no better than predicting none.", "caveats": ["By our own rule, a cell is partly crystallised if its cations' strongest Bragg peak is over half a perfect crystal's. Glassy ones have 0.15 to 0.4 of it, and some lie between.", "The hybrid's gaps of these glasses can miss those of real films by about 2 eV either way. Silica's is 9.9 eV against a measured 8.9 (Afanas'ev and Stesmans, 2000), and MgO's barriers on GaN are 2.3 eV for holes and 0.1 for electrons, against a measured 1.2 and 2.8 (Supardan and colleagues, 2019)."], "quench_ps": 13.8, "partly_crystallised": false, "density_g_cm3": 5.424, "optical_permittivity_zz": 4.693, "gap_ev": {"r2scan": 4.135, "hse06": 5.217, "dielectric_dependent_pbe0": 5.633, "dielectric_dependent_pbe0_with_vibrations": 5.411}, "cations": {"Zr": {"anions_around": 6.636, "median_bond_angstrom": 2.138}}, "largest_force_left_ev_angstrom": 0.037, "structure_from_learned_potential": {"lattice_angstrom": [[10.76, 0.0, 0.0], [0.0, 10.76, 0.0], [0.0, 0.0, 10.76]], "sites_fractional": [["O", 0.7211, 0.967, 0.0065], ["Zr", 0.877, 0.9801, 0.8954], ["O", 0.1746, 0.4871, 0.9284], ["O", 0.6793, 0.9984, 0.2319], ["Zr", 0.3228, 0.0559, 0.2578], ["Zr", 0.3279, 0.0572, 0.5405], ["O", 0.8974, 0.1627, 0.6219], ["Zr", 0.71, 0.171, 0.6615], ["O", 0.3757, 0.6678, 0.2005], ["O", 0.2887, 0.2195, 0.6515], ["Zr", 0.2483, 0.3557, 0.5122], ["O", 0.0258, 0.1751, 0.3181], ["O", 0.9035, 0.6001, 0.6028], ["O", 0.4924, 0.7661, 0.43], ["O", 0.1605, 0.7264, 0.9504], ["Zr", 0.1124, 0.8158, 0.3395], ["Zr", 0.6592, 0.3997, 0.4661], ["Zr", 0.8027, 0.7316, 0.7337], ["O", 0.4068, 0.2734, 0.9828], ["Zr", 0.6213, 0.1408, 0.3463], ["O", 0.0922, 0.4344, 0.155], ["O", 0.2608, 0.5233, 0.6208], ["O", 0.7427, 0.7627, 0.5483], ["Zr", 0.923, 0.0795, 0.4544], ["O", 0.6018, 0.5303, 0.144], ["O", 0.3436, 0.4171, 0.1558], ["O", 0.7326, 0.7704, 0.3043], ["O", 0.284, 0.9622, 0.7167], ["O", 0.2041, 0.2287, 0.872], ["O", 0.6273, 0.8409, 0.7246], ["O", 0.9461, 0.289, 0.8347], ["O", 0.8765, 0.4668, 0.9561], ["Zr", 0.9106, 0.4552, 0.7511], ["O", 0.8364, 0.4555, 0.4133], ["O", 0.0519, 0.8235, 0.5213], ["O", 0.1813, 0.9243, 0.1796], ["O", 0.2497, 0.9442, 0.4042], ["O", 0.1422, 0.6833, 0.1803], ["O", 0.6025, 0.3297, 0.299], ["Zr", 0.2324, 0.5303, 0.2654], ["Zr", 0.0372, 0.0572, 0.1594], ["Zr", 0.7931, 0.8457, 0.1389], ["Zr", 0.4128, 0.6166, 0.5203], ["O", 0.4159, 0.9273, 0.1455], ["O", 0.4183, 0.5043, 0.8382], ["O", 0.2019, 0.1621, 0.1392], ["Zr", 0.0985, 0.9041, 0.6883], ["O", 0.4785, 0.0227, 0.4087], ["Zr", 0.9475, 0.3508, 0.301], ["Zr", 0.5611, 0.6839, 0.2499], ["O", 0.7983, 0.7738, 0.9166], ["O", 0.9563, 0.9084, 0.0599], ["O", 0.8704, 0.654, 0.1134], ["O", 0.0513, 0.0372, 0.8234], ["O", 0.6507, 0.2058, 0.0638], ["O", 0.6267, 0.5722, 0.3912], ["O", 0.8097, 0.216, 0.3847], ["Zr", 0.5666, 0.0367, 0.0736], ["Zr", 0.8136, 0.28, 0.986], ["O", 0.9076, 0.8877, 0.7263], ["O", 0.535, 0.4876, 0.5939], ["O", 0.7466, 0.364, 0.6617], ["Zr", 0.8163, 0.648, 0.4209], ["O", 0.3611, 0.4634, 0.4058], ["O", 0.4748, 0.1587, 0.2043], ["O", 0.1168, 0.4345, 0.402], ["O", 0.2327, 0.6711, 0.4213], ["Zr", 0.0744, 0.2025, 0.7265], ["Zr", 0.3841, 0.175, 0.8252], ["O", 0.9703, 0.6192, 0.8238], ["O", 0.2936, 0.1957, 0.4098], ["O", 0.1034, 0.067, 0.5728], ["O", 0.3864, 0.757, 0.9209], ["O", 0.5904, 0.2301, 0.5178], ["Zr", 0.5727, 0.437, 0.7755], ["O", 0.9949, 0.6588, 0.3725], ["Zr", 0.0303, 0.5973, 0.0127], ["O", 0.4949, 0.0132, 0.6417], ["Zr", 0.4529, 0.8722, 0.7827], ["O", 0.5431, 0.2506, 0.7617], ["O", 0.731, 0.0254, 0.5029], ["O", 0.4583, 0.022, 0.9079], ["O", 0.6468, 0.408, 0.9566], ["O", 0.0637, 0.3842, 0.6438], ["Zr", 0.2745, 0.6218, 0.8189], ["Zr", 0.5336, 0.3514, 0.1192], ["Zr", 0.601, 0.8893, 0.5288], ["Zr", 0.7253, 0.5938, 0.0002], ["O", 0.7634, 0.1256, 0.835], ["Zr", 0.2242, 0.3296, 0.0335], ["O", 0.6316, 0.7523, 0.0883], ["O", 0.8444, 0.345, 0.1585], ["O", 0.402, 0.7205, 0.6768], ["O", 0.9612, 0.9415, 0.3076], ["O", 0.1557, 0.7208, 0.6993], ["Zr", 0.0929, 0.6197, 0.5515], ["O", 0.7124, 0.573, 0.7989], ["Zr", 0.2872, 0.7873, 0.085], ["O", 0.9318, 0.1391, 0.0331]]}, "structure_after_r2scan": {"lattice_angstrom": [[10.416, 0.04, -0.032], [0.04, 10.916, -0.175], [-0.032, -0.175, 10.952]], "sites_fractional": [["O", 0.7169, 0.9474, 0.0047], ["Zr", 0.873, 0.9827, 0.8988], ["O", 0.1864, 0.481, 0.9534], ["O", 0.6877, 0.0017, 0.2262], ["Zr", 0.3222, 0.0507, 0.2582], ["Zr", 0.3249, 0.0726, 0.5381], ["O", 0.8876, 0.1449, 0.625], ["Zr", 0.6917, 0.1584, 0.6575], ["O", 0.3754, 0.6584, 0.181], ["O", 0.2861, 0.2313, 0.6534], ["Zr", 0.2407, 0.3635, 0.5188], ["O", 0.0186, 0.173, 0.3154], ["O", 0.8909, 0.6102, 0.6082], ["O", 0.4766, 0.7665, 0.3932], ["O", 0.1427, 0.7118, 0.9657], ["Zr", 0.112, 0.816, 0.3477], ["Zr", 0.6534, 0.3953, 0.4701], ["Zr", 0.7769, 0.7387, 0.7406], ["O", 0.4091, 0.2739, 0.9827], ["Zr", 0.6209, 0.1408, 0.3434], ["O", 0.0934, 0.4368, 0.1649], ["O", 0.2651, 0.536, 0.6204], ["O", 0.7175, 0.7689, 0.5566], ["Zr", 0.9174, 0.0809, 0.4538], ["O", 0.6118, 0.5199, 0.145], ["O", 0.3489, 0.4076, 0.1674], ["O", 0.7269, 0.7697, 0.3109], ["O", 0.2894, 0.9972, 0.7237], ["O", 0.1976, 0.2317, 0.874], ["O", 0.633, 0.8497, 0.7816], ["O", 0.9374, 0.2961, 0.8241], ["O", 0.9001, 0.4862, 0.9452], ["Zr", 0.9112, 0.4573, 0.7403], ["O", 0.8293, 0.4623, 0.4088], ["O", 0.0526, 0.8301, 0.5322], ["O", 0.1787, 0.9201, 0.1858], ["O", 0.2454, 0.9504, 0.407], ["O", 0.1398, 0.6839, 0.197], ["O", 0.6032, 0.3266, 0.2993], ["Zr", 0.2366, 0.5272, 0.2755], ["Zr", 0.032, 0.055, 0.1617], ["Zr", 0.7926, 0.8432, 0.1458], ["Zr", 0.4234, 0.6222, 0.509], ["O", 0.4159, 0.9268, 0.1373], ["O", 0.4212, 0.5209, 0.8323], ["O", 0.2004, 0.1547, 0.1392], ["Zr", 0.1022, 0.9163, 0.6925], ["O", 0.4726, 0.0231, 0.3995], ["Zr", 0.9444, 0.351, 0.3042], ["Zr", 0.5616, 0.6741, 0.2429], ["O", 0.8199, 0.7399, 0.9232], ["O", 0.9537, 0.9093, 0.0625], ["O", 0.8699, 0.6485, 0.1326], ["O", 0.0447, 0.0446, 0.821], ["O", 0.6571, 0.2029, 0.0606], ["O", 0.6088, 0.5727, 0.4021], ["O", 0.8057, 0.2252, 0.3933], ["Zr", 0.5663, 0.0379, 0.0666], ["Zr", 0.8174, 0.2806, 0.979], ["O", 0.9166, 0.8673, 0.7458], ["O", 0.5315, 0.4872, 0.5978], ["O", 0.7423, 0.3544, 0.6513], ["Zr", 0.8083, 0.6514, 0.4327], ["O", 0.3621, 0.464, 0.4078], ["O", 0.4744, 0.1548, 0.2026], ["O", 0.1133, 0.4312, 0.3963], ["O", 0.2351, 0.6719, 0.4286], ["Zr", 0.0721, 0.203, 0.7221], ["Zr", 0.3777, 0.1734, 0.8226], ["O", 0.0627, 0.5664, 0.756], ["O", 0.2886, 0.201, 0.4144], ["O", 0.1068, 0.0697, 0.5732], ["O", 0.3675, 0.7662, 0.908], ["O", 0.5767, 0.2283, 0.5128], ["Zr", 0.5735, 0.4354, 0.7719], ["O", 0.9907, 0.6663, 0.3903], ["Zr", 0.0357, 0.5853, 0.0503], ["O", 0.5115, 0.0186, 0.6358], ["Zr", 0.4456, 0.8761, 0.7814], ["O", 0.5377, 0.2525, 0.759], ["O", 0.7246, 0.0232, 0.4883], ["O", 0.4619, 0.0284, 0.9039], ["O", 0.6571, 0.4046, 0.9497], ["O", 0.0588, 0.3587, 0.6205], ["Zr", 0.2486, 0.6065, 0.8263], ["Zr", 0.5388, 0.3477, 0.1223], ["Zr", 0.5769, 0.8859, 0.5044], ["Zr", 0.7341, 0.5898, 0.0006], ["O", 0.7584, 0.1209, 0.8337], ["Zr", 0.227, 0.3221, 0.0416], ["O", 0.6338, 0.7429, 0.0883], ["O", 0.8549, 0.3492, 0.1487], ["O", 0.4523, 0.7736, 0.6213], ["O", 0.9574, 0.9392, 0.311], ["O", 0.1933, 0.7529, 0.7073], ["Zr", 0.0932, 0.643, 0.5736], ["O", 0.7246, 0.5627, 0.7922], ["Zr", 0.2846, 0.7842, 0.0834], ["O", 0.9322, 0.136, 0.0277]]}, "run_times": ["r²SCAN and HSE06 on the channel's crystal in our DFT code (4 atoms): 11 s on 16 vCPUs (Intel Xeon).", "melt, quench and vibrations of the glass with PET-MAD, 6 runs (99 atoms): 888 to 1,535 s each on 4 vCPUs (AMD EPYC, Intel Xeon).", "r²SCAN relaxation of the glass in our DFT code, 6 runs (99 atoms): 70 to 394 s each on 16 vCPUs (AMD EPYC, Intel Xeon).", "levels of the glass in our DFT code, once with HSE06 and twice with dielectric-dependent PBE0, 6 runs (99 atoms): 195 to 486 s each on 16 vCPUs (AMD EPYC, Intel Xeon).", "melt and quench of the insulator on the channel with PET-MAD, 10 runs (282 atoms): 648 to 3,246 s each on 16 vCPUs (AMD EPYC, Intel Xeon).", "r²SCAN relaxation of the stack in our DFT code, 10 runs (372 atoms): 278 to 646 s each on 16 vCPUs (AMD EPYC, Intel Xeon)."]}